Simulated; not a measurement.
{"formula": "C35H24N2O14Rh2", "space_group": "P-1", "property": "band gap", "method": {"name": "HSE06, without phonons or spin–orbit coupling, but for the values that name the coupling", "program": "dft", "known_error": "In our tests on 13 compounds of Ru, Rh or Os without moments, to which it gave under 2.3 eV, HSE06's gap was always wider than the measured one, by 0.35 eV on average."}, "notes": ["If this gap lies between the filled and the empty d levels of Rh, excitations within that shell can absorb light far below it.", "Coordinates of k are in the reciprocal axes of the conventional cell."], "structure": {"cell": {"a": 9.446, "b": 10.085, "c": 10.994, "alpha": 69.97, "beta": 66.11, "gamma": 62.95}, "sites": [["N", "2i", 0.1487, 0.4863, 0.5072], ["H", "2i", -0.0082, 0.3981, 0.3339], ["H", "2i", -0.0059, 0.9043, 0.6265], ["H", "2i", 0.0503, 0.7083, 0.2607], ["H", "2i", 0.1812, 0.8464, 0.2991], ["H", "2i", 0.2126, 0.0881, 0.1493], ["H", "2i", 0.2643, 0.3739, 0.3464], ["H", "2i", 0.2471, 0.2196, 0.9098], ["H", "2i", 0.2566, 0.1941, 0.6899], ["H", "2i", 0.3642, 0.6741, 0.0872], ["H", "2i", 0.3902, 0.0749, 0.272], ["H", "2i", 0.3988, 0.8045, 0.8463], ["H", "2i", 0.4298, 0.9481, 0.6122], ["Rh", "2i", 0.3769, 0.4897, 0.5041], ["C", "1a", 0, 0, 0], ["C", "2i", 0.0033, 0.5566, 0.5922], ["C", "2i", 0.0478, 0.8937, 0.316], ["C", "2i", 0.0264, 0.1856, 0.704], ["C", "2i", 0.0492, 0.9687, 0.6415], ["C", "2i", 0.1314, 0.5721, 0.9904], ["C", "2i", 0.1455, 0.4297, 0.415], ["C", "2i", 0.1985, 0.1299, 0.678], ["C", "2i", 0.2214, 0.9111, 0.6172], ["C", "2i", 0.3054, 0.1398, 0.0984], ["C", "2i", 0.2958, 0.9932, 0.6338], ["C", "2i", 0.3242, 0.2135, 0.964], ["C", "2i", 0.3242, 0.7621, 0.5751], ["C", "2i", 0.4053, 0.1329, 0.1667], ["C", "2i", 0.4439, 0.2802, 0.8967], ["C", "2i", 0.4556, 0.7273, 0.0346], ["C", "2i", 0.4632, 0.3601, 0.7531], ["C", "2i", 0.4757, 0.8002, 0.8998], ["O", "2i", 0.0311, 0.8863, 0.9728], ["O", "2i", 0.0951, 0.5999, 0.8929], ["O", "2i", 0.1675, 0.5452, 0.0878], ["O", "2i", 0.2483, 0.6939, 0.5619], ["O", "2i", 0.3565, 0.3791, 0.7004], ["O", "2i", 0.4143, 0.5962, 0.3064], ["O", "2i", 0.4802, 0.7135, 0.5557]], "relaxed_in": "r²SCAN+rVV10", "starting_structure": "a measured one from the Crystallography Open Database"}, "values": {"band_gap_eV": 2.82, "gap_type": "direct", "valence_top_at": "zone-boundary point k = (0, 0.5, 0.5)", "conduction_bottom_at": "zone-boundary point k = (0, 0.5, 0.5)", "least_direct_gap_eV": 2.82, "band_gap_with_spin_orbit_eV": 2.77}, "ground_state": {"method": "r²SCAN+rVV10", "program": "dft", "energy_above_hull_meV_per_atom": 208, "band_gap_eV": 1.65, "magnetic_order": "none"}, "notes_on_the_results": {"notes": ["The valence bands are as high at the zone-boundary point k = (0, 0, 0.5), to within 0.01 eV.", "The gap with spin–orbit coupling is HSE06's, less the 0.05 eV that the coupling takes from the gap in r²SCAN on this structure."]}, "run_times": {"this_property": ["HSE06 single point with band energies (77 atoms, 12 k-points, bands at 6 k-points): 43 s on 32 vCPUs (AMD EPYC).", "r²SCAN single point, 2 runs (77 atoms): 8 s (12 k-points) and 21 s (48 k-points) on 16 vCPUs (AMD EPYC).", "r²SCAN single point with band energies, 2 runs (77 atoms, 12 k-points): 13 s (bands at 14 k-points) and 33 s (bands at 69 k-points) on 16 vCPUs (AMD EPYC).", "r²SCAN+SOC single point with band energies (77 atoms, 12 k-points, with a search for the band edges over many further k-points): 44 s on 16 vCPUs (AMD EPYC).", "Together these used 55 vCPU-minutes.", "Of these, the runs added for a study of the band edges with spin–orbit coupling (methods run: r²SCAN, r²SCAN+SOC) used 32 vCPU-minutes.", "A calculation may also rest on runs that weren't added for it."]}}